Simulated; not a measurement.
{"formula": "CuNi4InSe8", "space_group": "F-43m", "property": "magnetic moments under pressure", "method": {"name": "r²SCAN, from cells of slightly less and more volume with the shape and atoms relaxed, at 0 K", "program": "dft", "known_error": "In our tests of r²SCAN on three strongly magnetic metals, the net moment's fall with pressure was within 12% of the measured one in two of them, but three times too small in YFe₂, and in 29 crystals whose d ln m/d ln V was 1 or more, another meta-GGA found no magnetic order in half, and typically differed by a factor of two in the rest."}, "notes": ["The remaining notes are on the crystal's structure and ground state.", "Without a U, r²SCAN can turn an insulating sulfide or selenide with moments into a metal, as r²SCAN did GaV₄S₈ in our tests, though most such metals had no gap in HSE06 either.", "r²SCAN can give a metal moments that are too large, or that the real one lacks, and can choose the wrong order."], "caution": "The crystal's structure or ground state is in some doubt; see the notes after the results.", "values": {"log_moment_slope_with_log_volume": 0.71, "hydrostatic_bulk_modulus_GPa": 80.7}, "structure": {"cell": {"a": 10.366}, "sites": [["Cu", "4a", 0, 0, 0], ["Ni", "16e", 0.6278, 0.6278, 0.6278], ["In", "4c", 0.25, 0.25, 0.25], ["Se", "16e", 0.3918, 0.3918, 0.3918], ["Se", "16e", 0.8644, 0.8644, 0.8644]], "relaxed_in": "r²SCAN", "starting_structure": "a calculated one from the Open Quantum Materials Database"}, "ground_state": {"method": "r²SCAN", "program": "dft", "energy_above_hull_meV_per_atom": 51, "magnetic_order": "ferromagnetic"}, "notes_on_the_results": {"notes": ["With 2% less and more volume (steps of 0.02 in ln V), and the shape and atoms relaxed, in the same magnetic order, the pressure changes by +1.69 and −1.54 GPa, which is a bulk modulus of 80.7 GPa.", "The integral of the spin density's size, which is 0.34 μB per atom, changes by −1.36% when squeezed and by +1.47% when stretched, so d ln m/d ln V is 0.71. The net moment doesn't change.", "The remaining notes are on the crystal's structure and ground state.", "The Ni ions lie on a symmetry axis and, by a rough count from the net moment, may have their d level partly filled, and no run started from a Jahn–Teller distortion that alternates from ion to ion. So r²SCAN could have missed a gap that needs such a distortion, or an order of the orbitals or charges."]}, "run_times": {"this_property": ["r²SCAN relaxation in a fixed cell, 3 runs (14 atoms, 7×7×7 k-mesh, spin-polarised): from 21 s to 61 s (both of those: 3 steps) on 16 vCPUs, summing to 2.4 min."]}}